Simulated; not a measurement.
{"formula": "CsNaGeF6", "space_group": "Pbcm", "property": "orbital make-up of the electronic states", "method": {"name": "r²SCAN, with Löwdin's projections of the states", "program": "our DFT code", "known_error": "In our tests on 61 crystals, our DFT code and VASP agreed within 0.05 eV on a centre and 1 point on a share nine times in ten, but another choice of orbitals often changes a share by 10 to 60% of itself, and typically moves a centre by 0.1 eV, or by 0.3 for an early metal's d and 0.7 for a metal's p."}, "notes": ["Our DFT code projects the states on free atoms' orbitals, made orthogonal by Löwdin's method, and our own script averages over energy, so counts and shares are approximate.", "A shell's centre is the mean energy of the middle 80% of its filled states, over all its element's atoms, and its marks are the means around their 10% and 90% points. Its count includes its share of the bonds, so a formally empty shell has one too.", "What a shell has below the lowest energy that is counted, as in the 2s bands of N, O and F, is left out, so its count can be short.", "Energies are from the valence-band top, and states are counted down to −12 eV, or −17 for Cs 5p and Ge 4s. A shell may have gaps between its marks, so its centre is a mean and needn't be a level. Weight in a distant band can pull a mark far out, and the centre too.", "The shares of the highest filled and the lowest empty state are means over any states that are degenerate with them. Those within 0.3 eV can differ, since a flatter band nearby can outweigh that state.", "The empty d shell of Cs isn't projected on, so the other atoms' shares take in part of that weight.", "These states are calculated without spin–orbit coupling, which would split Cs 5p.", "The remaining notes are on the crystal's structure and ground state.", "The gap of a halide in r²SCAN is typically 25 to 35% too narrow, by our tests."], "caution": "Some of these results are doubtful; see the notes after them.", "values": {"filled_shells": {"Cs 5p": {"electrons_per_atom": 6.0, "centre_eV": -4.01, "lower_mark_eV": -4.4, "upper_mark_eV": -2.5}, "Ge 4s": {"electrons_per_atom": 0.5, "centre_eV": -6.31, "lower_mark_eV": -6.4, "upper_mark_eV": -6.2}, "Ge 4p": {"electrons_per_atom": 0.7, "centre_eV": -3.5, "lower_mark_eV": -4.0, "upper_mark_eV": -2.9}, "F 2p": {"electrons_per_atom": 5.7, "centre_eV": -1.44, "lower_mark_eV": -3.9, "upper_mark_eV": -0.3}}, "shares_within_0.3_eV_of_the_valence_band_top_percent": {"F 2p": 99, "the rest": 1}, "shares_within_0.3_eV_of_the_conduction_band_bottom_percent": {"Ge 4s": 22, "F 2p": 14, "the rest": 64}, "shares_of_the_highest_filled_state_percent": {"F 2p": 99, "the rest": 1}, "shares_of_the_lowest_empty_state_percent": {"Ge 4s": 20, "F 2p": 12, "the rest": 69}}, "structure": {"cell": {"a": 6.487, "b": 10.817, "c": 8.219}, "sites": [["Cs", "4c", 0.1683, 0.25, 0], ["Na", "4d", 0.2973, 0.5696, 0.25], ["Ge", "4d", 0.2705, 0.9221, 0.25], ["F", "4d", -0.0036, 0.4704, 0.25], ["F", "4d", 0.1862, 0.7631, 0.25], ["F", "4d", 0.3538, 0.0824, 0.25], ["F", "4d", 0.4611, 0.3765, 0.25], ["F", "8e", 0.2681, 0.5768, 0.5313]], "relaxed_in": "r²SCAN", "starting_structure": "a calculated one from the Materials Cloud three-dimensional crystals database, as copied in the data set Massive Atomic Diversity"}, "ground_state": {"method": "r²SCAN", "program": "our DFT code", "energy_above_hull_meV_per_atom": 1, "magnetic_order": "none"}, "notes_on_the_results": {"notes": ["The highest energy at which Cs 5p holds most of the states is −3.75 eV, with no empty range between that and the next filled states.", "The rest of the states lies in shells that aren't named, such as most elements' outer s, or in no orbital, as between the atoms. At the conduction-band bottom it is so large that the named shells are a poor description. Most metals' empty p shells aren't projected on, so their neighbours' counts and shares take in part of that weight."]}, "run_times": {"this_property": ["Our DFT code, r²SCAN single point with density of states (36 atoms, 36 k-points, 315-point k-mesh for the density of states): 51 s on 16 vCPUs (AMD EPYC)."]}}